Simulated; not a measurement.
{"subject": "Si with Tl on 1.56% of the Si sites (7.7×10²⁰ cm⁻³)", "series": ["Dopants on 1.56% of the Si sites of Si (7.7×10²⁰ cm⁻³)", "Tl in Si"], "host": {"name": "Si", "space_group": "Fd-3m", "conventional_vectors_ang": {"a": [5.444, 0.0, 0.0], "b": [0.0, 5.444, 0.0], "c": [0.0, 0.0, 5.444]}, "about": "Its lattice was relaxed beforehand in our DFT code, with r²SCAN.", "conduction_edge_at": "0.83 of the way from Γ to X", "valence_edge_at": "Γ"}, "cell": {"about": "One neutral dopant in a periodic cell with the undoped lattice, so the dopants form an ordered array, all of them substitutional, with no pairs, clusters or compensating defects. It doesn't show whether so much can be dissolved, or how much of it would be active in a real sample. In particular, one neutral dopant can't form a negative DX centre by taking another's electron.", "formula": "Si63Tl", "nearest_dopants_apart_ang": 10.9, "vectors_ang": [[10.889, 0.0, 0.0], [0.0, 10.889, 0.0], [0.0, 0.0, 10.889]]}, "structure": {"method": "r²SCAN in VASP 6.6.1 (our patched build), on a k-mesh of 3×3×3, through Γ, with our own optimiser. PBEsol first relaxed 6 starts with no symmetry in a cell of 64 atoms: the dopant on its site, with its neighbours moved out or in, with a bond broken in either of two ways, and shaken. r²SCAN then relaxed the lowest few there, each with the symmetry that it nearly had, and the best once more with no symmetry and a bond stretched. A form with less symmetry is taken only if it's lower by about 0.03 eV. In r²SCAN, a dopant whose valence differs from the replaced atom's began with a moment, and unless one is given lost it, or was lower without it. A hybrid's own relaxation, which wasn't run, might trap a carrier that this leaves free.", "site": "Si site, beside 4 Si", "point_group": "-43m", "keeps_the_site's_symmetry": true, "dopant's_move_ang": 0.0, "bonds_ang": ["Si 2.532", "Si 2.532", "Si 2.532", "Si 2.532"], "the_replaced_atom's_bonds_ang": ["Si 2.357", "Si 2.357", "Si 2.357", "Si 2.357"], "atoms_near_the_dopant_ang": ["Tl 0.000 0.000 0.000", "Si -1.462 -1.462 -1.462", "Si -1.462 1.462 1.462", "Si 1.462 -1.462 1.462", "Si 1.462 1.462 -1.462", "Si -0.009 2.747 2.747", "Si 0.009 2.747 -2.747", "Si 0.009 -2.747 2.747", "Si -0.009 -2.747 -2.747", "Si 2.747 -0.009 2.747", "Si 2.747 0.009 -2.747", "Si 2.747 2.747 -0.009", "Si 2.747 -2.747 0.009", "Si -2.747 0.009 2.747", "Si -2.747 -0.009 -2.747", "Si -2.747 2.747 0.009", "Si -2.747 -2.747 -0.009"]}, "lattice_strain": {"method": "r²SCAN in VASP 6.6.1 (our patched build): the doped cell's stress, less the undoped cell's and corrected for the plane waves' cutoff and the forces left on its atoms, over the host's stiffness. This is the strain that would free the cell, to first order, averaged over the dopant's orientations. It includes the free carriers' own effect. The bands below are at the undoped lattice, and the gap's further change is the undoped host's under this strain, in r²SCAN.", "known_error": "Against measured lattices, for 17 dopants in Si, Ge, diamond, GaAs, GaSb and two oxides, the median error in the strain over the dopants' density was 0.25 Å³, or 9%, with every sign right, which passed our check. In those oxides, Nb's in SrTiO₃ was 1% too large, and Sn's in In₂O₃ 37% too small. It has no layered host.", "mean_linear_strain_percent": 0.323, "linear_strain_over_the_dopants'_density_ang3": 4.17, "gap's_further_change_eV": 0.016}, "bands": {"method": "Each method is a self-consistent run in VASP 6.6.1 (our patched build) on the structure above, with a Gaussian smearing of 0.08 eV and no spin–orbit coupling. Our own script unfolds its orbitals by projecting them on the host's Bloch states. A doped cell's band edge is where most of the weight of the host's edge state has gone, so the dopant's own states may lie in the gap beyond it. Where the dopant splits degenerate states, an edge or valley is the mean of those that fold onto one k-point of the cell. Changes are from the same cell with no dopant, and an edge's own shift is against the mean potential at the cores of the host's atoms beyond the dopant's neighbours. A share on an atom is that of the weight within all the atoms' spheres. Carriers count as free where over half of their orbital (or 35%, if that gives a whole number of them) lies on the host's few states nearest the edge, or nearly all on its nearest dozen, and the edge itself holds some. Two filled orbitals that share one such state evenly count as one. The plane waves reach 330 eV, with the PAW files Si_GW and Tl_d_GW. The undoped host's Fermi surface for that many carriers comes from fine k-meshes of its primitive cell, in the same method, at 0 K, and gives the rigid bands' values. The unfolded band's shift and slope at 4 pairs of k-points then give the values with the dopant, and those with the same carriers in a uniform background in its place. Those points lie away from the array's Bragg planes, on HSE06's surface for the nearest of 0.5, 1, 2 or 3 carriers in the cell. An ordered array also slows an orbital just by mixing in the host's states that it folds nearby, as a random alloy wouldn't. So the slope is divided by that which the same mixture of up to 14 of the nearest would have in the rigid bands. The Fermi level and the edges keep the array's repulsion between those states, except among nearly level ones, whose mean is taken. The optical mass is ne²/ε₀ωp², with ωp unscreened, so a measured plasma edge lies lower by about √ε∞. It has no enhancement by phonons. None of these functionals has the carriers' dynamical screening, which narrows a real doped crystal's gap, and only the hybrid has part of their exchange. The array folds host states near the valence edge onto each other, and the dopant's self-consistent potential mixes them. The scattering potential is the root-mean-square matrix element between those that first become nearly level, about 0.29 eV from the edge and 0.58 Å⁻¹ apart, times the cell's volume. Where a second band is nearly level at the same wavevector, the mean includes the element with it too, which may be zero by symmetry. In the Born approximation the rate of scattering between them goes as its square. It isn't a mobility, and says nothing of scattering between other states. It's left out where the dopant mixes them strongly with further levels.", "known_error": "The masses missed our check against measured plasma energies: for 10 pairs of host and dopant, HSE06's median error was 32%, and the meta-GGAs' 19 to 34%. In HSE06, Mo in In₂O₃ got no mass, and counts as a miss. P in Ge was within 1%, Sn in In₂O₃ about 10% too light, C in GaAs 45% too heavy, and Nb in SrTiO₃ 65% too light. Two labs' masses for Al in ZnO themselves differ by a factor of 1.8. The rise of the absorption edge, or of the Fermi level over the valence edge, missed our check: for 10 donors in oxides and GaN, HSE06's was always above the measured one, by a median of 0.24 eV, or 82%, and the meta-GGAs' by 0.23 to 0.29 eV. It had the right order in 39 of the 41 pairs of one lab's samples that differ by over 0.05 eV. The gap's narrowing by carriers missed our check: for Si in β-Ga₂O₃ and Zn in GaAs, HSE06 gave only about 12% of that inferred from measurements, and the meta-GGAs about 5%. In our tests on F in ZnO and Al in Si, a cutoff of 620 eV with finer grids moved the meta-GGAs' change of gap, Fermi level and mass by at most 1%. For Al in 54 atoms of Si, a finer k-mesh moved HSE06's by 3%, 1% and under 1%. The array's shape matters. For 147 dopants in two shapes of cell, scaled to one concentration, r²SCAN's change of gap differed by a median of 0.012 eV (28% of it), and for one in ten by over 0.04 eV, or more than its own size. Between two shapes of cell, for 120 donors and acceptors in r²SCAN, the dopant's effect on the Fermi level differed by a median of 0.006 eV (2% of its depth), and for one in ten by over 0.04 eV (9%). Its effect on the mass differed by under 4% of the mass for nine in ten.", "HSE06, a screened hybrid": {"k_mesh": "2×2×2, shifted off Γ", "spin": "It was run without spin.", "outcome": "Each dopant gives 1 free hole to the host's valence band, or 7.7×10²⁰ cm⁻³.", "undoped_gap_eV": 1.142, "gap_change_eV": -0.222, "conduction_edge": {"shift_eV": 0.046, "weight_kept_percent": 98, "on_the_dopant_percent": 1.8}, "valence_edge": {"shift_eV": 0.268, "weight_kept_percent": 78, "on_the_dopant_percent": 10.0, "split_between": [{"shift_eV": -0.611, "weight_percent": 20}, {"shift_eV": 0.268, "weight_percent": 78}]}, "free_holes": {"with_the_dopant": {"fermi_level_below_the_valence_edge_eV": 0.226, "fermi_level_below_the_conduction_edge_eV": 1.147, "optical_mass_in_electron_masses": 0.376, "unscreened_plasma_energy_eV": 1.69}, "undoped_in_a_uniform_background": {"gap_change_eV": -0.007, "fermi_level_below_the_valence_edge_eV": 0.259, "optical_mass_in_electron_masses": 0.362, "unscreened_plasma_energy_eV": 1.72}, "undoped_with_rigid_bands": {"fermi_level_below_the_valence_edge_eV": 0.254, "optical_mass_in_electron_masses": 0.364, "unscreened_plasma_energy_eV": 1.71, "states_at_the_fermi_level_per_eV_cm3": 4.7e+21}}, "band_at_the_fermi_surface": {"slope_over_the_undoped_band's": 0.97, "at_each_pair_of_k_points": [0.94, 0.98, 0.98, 0.96], "with_only_the_seven_nearest_put_down_to_the_array": 0.86, "with_the_array's_own_slowing": 0.79, "weight_kept_percent": 65, "on_the_dopant_percent": 12.0, "mostly_in_its_shell": "p", "on_the_replaced_atom_when_undoped_percent": 1.6}, "scattering_potential_for_holes_eV_ang3": 150.0, "notes": ["The mass with the dopant is rough, and may change much with the cell, since the band keeps only 65% of its weight at the sampled k-points."]}, "r²SCAN, a meta-GGA": {"k_mesh": "6×6×6, shifted off Γ", "spin": "It was started with a moment, and lost it.", "outcome": "Each dopant gives 1 free hole to the host's valence band, or 7.7×10²⁰ cm⁻³.", "undoped_gap_eV": 0.779, "gap_change_eV": -0.187, "conduction_edge": {"shift_eV": 0.05, "weight_kept_percent": 97, "on_the_dopant_percent": 1.7}, "valence_edge": {"shift_eV": 0.237, "weight_kept_percent": 78, "on_the_dopant_percent": 10.0, "split_between": [{"shift_eV": -0.606, "weight_percent": 19}, {"shift_eV": 0.237, "weight_percent": 78}]}, "free_holes": {"with_the_dopant": {"fermi_level_below_the_valence_edge_eV": 0.229, "fermi_level_below_the_conduction_edge_eV": 0.821, "optical_mass_in_electron_masses": 0.373, "unscreened_plasma_energy_eV": 1.69}, "undoped_in_a_uniform_background": {"gap_change_eV": 0.016, "fermi_level_below_the_valence_edge_eV": 0.257, "optical_mass_in_electron_masses": 0.36, "unscreened_plasma_energy_eV": 1.72}, "undoped_with_rigid_bands": {"fermi_level_below_the_valence_edge_eV": 0.257, "optical_mass_in_electron_masses": 0.359, "unscreened_plasma_energy_eV": 1.72, "states_at_the_fermi_level_per_eV_cm3": 4.7e+21}, "rigid_bands'_change_with_spin_orbit_coupling": {"fermi_level's_depth_eV": 0.015, "optical_mass_percent": 2}}, "band_at_the_fermi_surface": {"slope_over_the_undoped_band's": 0.96, "at_each_pair_of_k_points": [0.94, 0.98, 0.98, 0.95], "with_only_the_seven_nearest_put_down_to_the_array": 0.86, "with_the_array's_own_slowing": 0.8, "weight_kept_percent": 66, "on_the_dopant_percent": 12.0, "mostly_in_its_shell": "p", "on_the_replaced_atom_when_undoped_percent": 1.6}, "scattering_potential_for_holes_eV_ang3": 140.0, "notes": ["The mass with the dopant is rough, and may change much with the cell, since the band keeps only 66% of its weight at the sampled k-points."]}, "TASK, a meta-GGA made for band gaps": {"k_mesh": "6×6×6, shifted off Γ", "spin": "It was started with a moment, and lost it.", "outcome": "Each dopant gives 1 free hole to the host's valence band, or 7.7×10²⁰ cm⁻³.", "undoped_gap_eV": 1.024, "gap_change_eV": -0.2, "conduction_edge": {"shift_eV": 0.052, "weight_kept_percent": 97, "on_the_dopant_percent": 1.8}, "valence_edge": {"shift_eV": 0.252, "weight_kept_percent": 80, "on_the_dopant_percent": 9.8, "split_between": [{"shift_eV": -0.698, "weight_percent": 18}, {"shift_eV": 0.252, "weight_percent": 80}]}, "free_holes": {"with_the_dopant": {"fermi_level_below_the_valence_edge_eV": 0.257, "fermi_level_below_the_conduction_edge_eV": 1.082, "optical_mass_in_electron_masses": 0.341, "unscreened_plasma_energy_eV": 1.77}, "undoped_in_a_uniform_background": {"gap_change_eV": 0.017, "fermi_level_below_the_valence_edge_eV": 0.29, "optical_mass_in_electron_masses": 0.328, "unscreened_plasma_energy_eV": 1.81}, "undoped_with_rigid_bands": {"fermi_level_below_the_valence_edge_eV": 0.29, "optical_mass_in_electron_masses": 0.327, "unscreened_plasma_energy_eV": 1.81, "states_at_the_fermi_level_per_eV_cm3": 4.2e+21}}, "band_at_the_fermi_surface": {"slope_over_the_undoped_band's": 0.96, "at_each_pair_of_k_points": [0.94, 0.97, 0.97, 0.95], "with_only_the_seven_nearest_put_down_to_the_array": 0.87, "with_the_array's_own_slowing": 0.81, "weight_kept_percent": 67, "on_the_dopant_percent": 12.0, "mostly_in_its_shell": "p", "on_the_replaced_atom_when_undoped_percent": 1.6}, "scattering_potential_for_holes_eV_ang3": 150.0, "notes": ["The mass with the dopant is rough, and may change much with the cell, since the band keeps only 67% of its weight at the sampled k-points."]}, "LAK, a meta-GGA made for gaps and bonding": {"k_mesh": "6×6×6, shifted off Γ", "spin": "It was started with a moment, and lost it.", "outcome": "Each dopant gives 1 free hole to the host's valence band, or 7.7×10²⁰ cm⁻³.", "undoped_gap_eV": 1.137, "gap_change_eV": -0.226, "conduction_edge": {"shift_eV": 0.049, "weight_kept_percent": 97, "on_the_dopant_percent": 1.6}, "valence_edge": {"shift_eV": 0.275, "weight_kept_percent": 74, "on_the_dopant_percent": 12.0, "split_between": [{"shift_eV": -0.562, "weight_percent": 23}, {"shift_eV": 0.276, "weight_percent": 74}]}, "free_holes": {"with_the_dopant": {"fermi_level_below_the_valence_edge_eV": 0.215, "fermi_level_below_the_conduction_edge_eV": 1.126, "optical_mass_in_electron_masses": 0.396, "unscreened_plasma_energy_eV": 1.64}, "undoped_in_a_uniform_background": {"gap_change_eV": 0.016, "fermi_level_below_the_valence_edge_eV": 0.254, "optical_mass_in_electron_masses": 0.376, "unscreened_plasma_energy_eV": 1.69}, "undoped_with_rigid_bands": {"fermi_level_below_the_valence_edge_eV": 0.254, "optical_mass_in_electron_masses": 0.375, "unscreened_plasma_energy_eV": 1.69, "states_at_the_fermi_level_per_eV_cm3": 4.8e+21}}, "band_at_the_fermi_surface": {"slope_over_the_undoped_band's": 0.95, "at_each_pair_of_k_points": [0.93, 0.96, 0.96, 0.93], "with_only_the_seven_nearest_put_down_to_the_array": 0.82, "with_the_array's_own_slowing": 0.74, "weight_kept_percent": 60, "on_the_dopant_percent": 14.0, "mostly_in_its_shell": "p", "on_the_replaced_atom_when_undoped_percent": 1.6}, "scattering_potential_for_holes_eV_ang3": 160.0, "notes": ["The mass with the dopant is rough, and may change much with the cell, since the band keeps only 60% of its weight at the sampled k-points."]}, "agreement": "The methods agree on the number of free carriers. At the undoped lattice the gap narrows in HSE06, r²SCAN, TASK and LAK. Against the rigid bands', the optical mass changes by no more than 8% in HSE06, r²SCAN, TASK and LAK."}, "run_times": ["PBEsol relaxation of a doped cell in VASP, 6 runs (64 atoms): 224 to 377 s each on 8 vCPUs (AMD EPYC).", "r²SCAN relaxation of a doped cell in VASP, 2 runs (64 atoms): 240 to 397 s each on 16 vCPUs (AMD EPYC, Intel Xeon).", "r²SCAN relaxation of a doped cell in VASP (64 atoms): 675 s on 32 vCPUs (AMD EPYC).", "r²SCAN bands of the doped cell in VASP (64 atoms): 493 s on 16 vCPUs (Intel Xeon).", "r²SCAN stress of the doped cell in VASP (64 atoms): 849 s on 16 vCPUs (AMD EPYC).", "r²SCAN stress of the undoped cell in VASP (64 atoms): 514 s on 16 vCPUs (AMD EPYC).", "r²SCAN bands of the doped cell in VASP (64 atoms): 1,201 s on 32 vCPUs (AMD EPYC).", "r²SCAN bands of the undoped cell in VASP (64 atoms): 551 s on 16 vCPUs (AMD EPYC).", "r²SCAN bands of the undoped cell with carriers in a uniform background in VASP (64 atoms): 465 s on 16 vCPUs (AMD EPYC).", "TASK bands of the doped cell in VASP (64 atoms): 609 s on 32 vCPUs (Intel Xeon).", "TASK bands of the undoped cell in VASP (64 atoms): 495 s on 16 vCPUs (AMD EPYC).", "TASK bands of the undoped cell with carriers in a uniform background in VASP (64 atoms): 505 s on 16 vCPUs (AMD EPYC).", "LAK bands of the doped cell in VASP (64 atoms): 547 s on 32 vCPUs (AMD EPYC).", "LAK bands of the undoped cell in VASP (64 atoms): 468 s on 16 vCPUs (AMD EPYC).", "LAK bands of the undoped cell with carriers in a uniform background in VASP (64 atoms): 487 s on 16 vCPUs (Intel Xeon).", "HSE06 bands of the doped cell in VASP (64 atoms): 1,867 s on 32 vCPUs (AMD EPYC).", "HSE06 bands of the undoped cell in VASP (64 atoms): 1,573 s on 32 vCPUs (AMD EPYC).", "HSE06 bands of the undoped cell with carriers in a uniform background in VASP (64 atoms): 1,330 s on 32 vCPUs (AMD EPYC)."]}